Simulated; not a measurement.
{"formula": "BiMgRuO6", "space_group": "P-31c", "property": "Mössbauer parameters", "of": {"nucleus": "99Ru"}, "method": {"name": "r²SCAN", "program": "dft", "known_error": "In our tests its isomer shifts missed 11 measured ones by 0.06 mm/s on average, of a range of 1.9."}, "notes": ["The parameters are for atoms at rest. Velocities are for the γ ray of 89.4 keV. The coupling is eQVzz, for the excited level's tabulated quadrupole moment Q of +231 mb (Stone, IAEA, INDC(NDS)-0833, 2021).", "The hyperfine field rests on the calculated magnetic order, leaves out its orbital and dipolar parts, which can be as large, and isn't given as a value. In our tests on two oxides, with parallel spins, it was 0.9 and 2.9 times the measured one.", "The isomer shift is against Ru metal, from the density at the nucleus by a straight line that is fitted to the measured shifts of 11 sites. Four of those are complex ions, which we calculated in salts of our own choice. We haven't compared this nucleus's calculated couplings with measured ones.", "Spin–orbit coupling is left out, which can move the gradients at and beside Bi. In our tests it moved some heavy elements' by next to nothing, and Bi's in Bi₂Se₃ by over half.", "The gradients are those of the magnetic state, whose order, uneven filling of the orbitals or slight distortion can give a site a gradient or an asymmetry that the structure's symmetry forbids.", "The gradient at Ru depends on how its open d shell is filled, which spin–orbit coupling, left out here, can change. In our tests on four salts of Fe with nearly degenerate d orbitals, the splittings were mostly 1.6 to 3 times too large.", "The remaining notes are on the crystal's structure and ground state.", "The magnetic orders were compared without spin–orbit coupling, which is strong on Ru, and can change which is lowest.", "r²SCAN can choose the wrong magnetic order, or give one to a crystal that really has none."], "caution": "The crystal's structure or ground state is in some doubt; see the notes after the results.", "values": {"sites": {"Ru": {"isomer_shift_mm_per_s": 0.13, "quadrupole_coupling_mm_per_s": 0.06, "Vzz_1e21_V_per_m2": 0.76, "asymmetry": 0.41, "Vzz_axis": "at 60° to its shortest bond (to O)", "contact_hyperfine_field_T": null}}}, "structure": {"cell": {"a": 5.284, "c": 8.852}, "sites": [["Bi", "2c", "1/3", "2/3", 0.25], ["Mg", "2b", 0, 0, 0], ["Ru", "2d", "2/3", "1/3", 0.25], ["O", "12i", 0.0273, 0.3596, 0.629]], "relaxed_in": "r²SCAN", "starting_structure": "a calculated one from the Alexandria database"}, "ground_state": {"method": "r²SCAN", "program": "dft", "energy_above_hull_meV_per_atom": 80, "magnetic_order": "antiferromagnetic", "kind_of_order_is_decided_in_this_method": false}, "notes_on_the_results": {"notes": ["At Ru the calculation gives a contact hyperfine field of size 41.4 T.", "By Löwdin's projections, Ru's d orbitals hold 5.94 electrons, and dxy + dx²−y² − (dxz + dyz)/2 − dz² is −0.04, with z along the axis of Vzz. These counts move charge from anions to cations, so they compare only between sites with like neighbours, and to about 0.03 electron. A positive imbalance makes Vzz more positive, but uneven p orbitals, which aren't counted, often outweigh it.", "The remaining notes are on the crystal's structure and ground state.", "The magnetic order is undecided, since the states that were compared may fill their orbitals differently.", "The ground state's band edges weren't searched for again with spin–orbit coupling, so its gap with that may be too wide.", "Without a U, the gap in r²SCAN of a compound with moments on an open d shell can be several times too narrow."]}, "run_times": {"this_property": ["r²SCAN single point with electric field gradients (36 atoms, 96 k-points, spin-polarised): 87 s on 16 vCPUs (Intel Xeon).", "r²SCAN single point (36 atoms, 96 k-points, spin-polarised): 2.0 min on 16 vCPUs (Intel Xeon).", "Together these used 55 vCPU-minutes."]}}